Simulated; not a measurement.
{"formula": "La2MgNbO6", "space_group": "P2_1/c", "property": "phonon spectrum", "method": {"name": "harmonic phonons by finite displacements in r²SCAN", "program": "The DFT code for the forces and phonopy 4.13 for the interpolation, with our own scripts for the force constants and sums", "known_error": "In our tests of r²SCAN on magnetic insulators, mostly with a U, the highest optical frequency at Γ, without any longitudinal shift, was typically 1% from the measured one and at worst 35% (17 crystals), and the entropy, which lacks the spins' part, up to 22% too low (4)."}, "notes": ["The force constants are from frozen waves at 8 distinct wavevectors, on a superlattice that is at least 11 Å across.", "The LO–TO splitting is from Born charges and ε∞ found by perturbation theory with PBEsol+U, on the crystal as relaxed in PBEsol+U, with a U of 3.5 eV on Nb, so the longitudinal modes and the highest frequency are less sure than the rest.", "The sums over the modes are given whether or not the crystal survives to each temperature, and leave out anharmonicity, thermal expansion and the spins' part.", "An instability between the calculated wavevectors could be missed, as could a weak one to a uniform strain.", "The Debye temperature is that of a Debye spectrum with the same mean frequency, and can lie far from the usual one, which rests on the sound waves.", "The dispersion's lines are in the reciprocal axes of the conventional cell, and run from Γ up to the wave that doubles the primitive cell. A point with * is interpolated, which is least sure for the lowest branches, and can make a real mode imaginary. At ζ = 0 the longitudinal modes have their shift for that direction.", "Wavevectors q are in the reciprocal axes of the conventional cell.", "The remaining notes are on the crystal's structure and ground state.", "r²SCAN can choose the wrong magnetic order, or give one to a crystal that really has none."], "caution": "The crystal's structure or ground state is in some doubt; see the notes after the results.", "structure": {"cell": {"a": 5.682, "b": 5.663, "c": 9.807, "beta": 125.52}, "sites": [["La", "4e", 0.2433, 0.0525, 0.7513], ["Mg", "2a", 0, 0, 0], ["Nb", "2d", 0.5, 0, 0.5], ["O", "4e", 0.1639, 0.1981, 0.4587], ["O", "4e", 0.2418, 0.7093, 0.4478], ["O", "4e", 0.3405, 0.0119, 0.2517]], "relaxed_in": "r²SCAN", "starting_structure": "a calculated one from the Materials Project"}, "values": {"has_imaginary_modes": false, "highest_frequency_cm-1": 687, "optical_frequencies_at_gamma_cm-1": [84, 100, 101, 102, 104, 127, 129, 138, 145, 152, 159, 161, 173, 174, 181, 185, 195, 206, 241, 247, 264, 268, 269, 285, 287, 300, 303, 308, 312, 316, 318, 321, 326, 333, 348, 355, 362, 385, 396, 398, 401, 406, 409, 441, 447, 449, 456, 476, 501, 507, 533, 535, 545, 556, 601, 647, 687], "frequencies_at_zone_boundary_cm-1": {"q = (0, 0, 1/2)": [65, 65, 73, 73, 107, 107, 108, 108, 120, 120, 124, 124, 161, 161, 164, 164, 191, 191, 198, 198, 222, 222, 258, 258, 269, 269, 290, 290, 304, 304, 310, 310, 313, 313, 341, 341, 342, 342, 360, 360, 389, 389, 402, 402, 438, 438, 447, 447, 453, 453, 499, 499, 510, 510, 540, 540, 617, 617, 673, 673], "q = (1/2, 1/2, 1/2)": [66, 66, 85, 85, 93, 93, 100, 100, 108, 108, 143, 143, 161, 161, 170, 170, 194, 194, 202, 202, 249, 249, 259, 259, 268, 268, 282, 282, 284, 284, 303, 303, 315, 315, 336, 336, 342, 342, 346, 346, 376, 376, 410, 410, 434, 434, 450, 450, 482, 482, 520, 520, 532, 532, 554, 554, 599, 599, 653, 653], "q = (1/2, 0, 0)": [68, 82, 87, 91, 97, 98, 99, 104, 107, 108, 115, 131, 163, 171, 173, 189, 189, 190, 207, 208, 211, 229, 247, 248, 251, 254, 269, 273, 292, 303, 303, 313, 315, 329, 334, 341, 352, 361, 362, 367, 369, 377, 380, 387, 440, 449, 455, 465, 478, 490, 496, 496, 498, 511, 517, 531, 646, 648, 662, 670], "q = (0, 1/2, 1/2)": [71, 71, 84, 84, 84, 84, 101, 101, 114, 114, 130, 130, 177, 177, 188, 188, 198, 198, 204, 204, 215, 215, 269, 269, 277, 277, 282, 282, 300, 300, 316, 316, 326, 326, 339, 339, 339, 339, 364, 364, 374, 374, 383, 383, 436, 436, 469, 469, 480, 480, 486, 486, 505, 505, 516, 516, 639, 639, 657, 657], "q = (1/2, 1/2, 0)": [74, 74, 82, 82, 95, 95, 96, 96, 113, 113, 127, 127, 174, 174, 188, 188, 194, 194, 208, 208, 216, 216, 250, 250, 270, 270, 287, 287, 292, 292, 306, 306, 315, 315, 332, 332, 345, 345, 367, 367, 377, 377, 386, 386, 444, 444, 455, 455, 485, 485, 497, 497, 529, 529, 547, 547, 620, 620, 652, 652], "q = (1/2, 0, 1/2)": [74, 74, 80, 80, 92, 92, 103, 103, 117, 117, 135, 135, 159, 159, 179, 179, 189, 189, 207, 207, 221, 221, 240, 240, 254, 254, 274, 274, 294, 294, 307, 307, 330, 330, 336, 336, 350, 350, 371, 371, 374, 374, 385, 385, 447, 447, 453, 453, 473, 473, 496, 496, 516, 516, 542, 542, 638, 638, 665, 665], "q = (0, 1/2, 0)": [76, 76, 87, 87, 91, 91, 102, 102, 117, 117, 123, 123, 163, 163, 185, 185, 196, 196, 213, 213, 217, 217, 265, 265, 273, 273, 284, 284, 297, 297, 310, 310, 328, 328, 335, 335, 353, 353, 364, 364, 376, 376, 386, 386, 430, 430, 456, 456, 475, 475, 494, 494, 515, 515, 538, 538, 618, 618, 659, 659]}, "dispersion_cm-1": {"(ζ, 0, 0)": {"ζ = 0": [0, 0, 0, 84, 100, 101, 102, 104, 127, 129, 138, 149, 152, 159, 173, 173, 181, 185, 192, 195, 206, 241, 254, 264, 268, 274, 285, 287, 300, 303, 308, 312, 316, 321, 326, 333, 348, 352, 355, 382, 396, 398, 401, 405, 409, 441, 447, 449, 456, 476, 481, 501, 507, 533, 541, 556, 601, 637, 647, 687], "ζ = 1/4*": [56, 60, 80, 91, 94, 97, 100, 109, 114, 127, 129, 131, 157, 170, 174, 175, 179, 187, 193, 198, 209, 238, 241, 249, 264, 270, 276, 283, 291, 295, 304, 316, 319, 327, 331, 341, 348, 352, 365, 370, 377, 384, 389, 402, 430, 446, 450, 454, 470, 478, 489, 500, 507, 522, 528, 538, 627, 640, 654, 682], "ζ = 1/2": [68, 82, 87, 91, 97, 98, 99, 104, 107, 108, 115, 131, 163, 171, 173, 189, 189, 190, 207, 208, 211, 229, 247, 248, 251, 254, 269, 273, 292, 303, 303, 313, 315, 329, 334, 341, 352, 361, 362, 367, 369, 377, 380, 387, 440, 449, 455, 465, 478, 490, 496, 496, 498, 511, 517, 531, 646, 648, 662, 670]}, "(0, ζ, 0)": {"ζ = 0": [0, 0, 0, 85, 100, 102, 103, 104, 127, 129, 138, 145, 152, 161, 172, 174, 179, 181, 189, 195, 206, 247, 264, 264, 269, 277, 287, 299, 300, 305, 308, 312, 318, 321, 321, 326, 340, 348, 362, 385, 396, 397, 398, 406, 409, 432, 441, 447, 449, 472, 476, 501, 531, 535, 545, 551, 601, 618, 647, 687], "ζ = 1/4*": [43, 54, 67, 87, 95, 98, 104, 105, 119, 125, 127, 136, 151, 173, 176, 177, 185, 191, 205, 205, 208, 234, 253, 267, 274, 279, 286, 288, 298, 303, 309, 315, 319, 325, 332, 332, 342, 343, 365, 374, 378, 388, 397, 401, 432, 433, 446, 452, 457, 468, 478, 499, 526, 530, 537, 547, 616, 616, 645, 680], "ζ = 1/2": [76, 76, 87, 87, 91, 91, 102, 102, 117, 117, 123, 123, 163, 163, 185, 185, 196, 196, 213, 213, 217, 217, 265, 265, 273, 273, 284, 284, 297, 297, 310, 310, 328, 328, 335, 335, 353, 353, 364, 364, 376, 376, 386, 386, 430, 430, 456, 456, 475, 475, 494, 494, 515, 515, 538, 538, 618, 618, 659, 659]}, "(0, 0, ζ)": {"ζ = 0": [0, 0, 0, 84, 100, 101, 102, 104, 127, 129, 138, 152, 159, 161, 167, 173, 181, 185, 190, 195, 206, 241, 256, 264, 268, 281, 285, 287, 301, 303, 308, 312, 316, 318, 326, 333, 345, 355, 362, 375, 396, 398, 399, 401, 409, 441, 447, 449, 456, 460, 476, 501, 507, 533, 545, 556, 601, 635, 647, 687], "ζ = 1/4*": [36, 40, 62, 83, 94, 97, 108, 109, 123, 125, 133, 141, 160, 162, 166, 169, 185, 191, 193, 197, 209, 242, 246, 265, 272, 273, 281, 295, 301, 302, 311, 312, 313, 317, 333, 335, 345, 353, 356, 368, 389, 395, 402, 404, 421, 443, 445, 446, 452, 469, 475, 503, 506, 530, 543, 544, 606, 629, 657, 684], "ζ = 1/2": [65, 65, 73, 73, 107, 107, 108, 108, 120, 120, 124, 124, 161, 161, 164, 164, 191, 191, 198, 198, 222, 222, 258, 258, 269, 269, 290, 290, 304, 304, 310, 310, 313, 313, 341, 341, 342, 342, 360, 360, 389, 389, 402, 402, 438, 438, 447, 447, 453, 453, 499, 499, 510, 510, 540, 540, 617, 617, 673, 673]}}, "density_of_states": {"bin_width_cm-1": 40, "percent_of_modes": [0, 4, 12, 4, 10, 6, 8, 10, 10, 9, 3, 8, 6, 5, 0, 3, 3, 0]}, "mean_frequency_cm-1": 310, "mean_frequency_by_element_cm-1": {"La": 125, "Mg": 335, "Nb": 238, "O": 380}, "debye_temperature_of_the_mean_frequency_K": 595, "widest_gap_cm-1": 43, "branch_groups": [{"branches": 56, "range_cm-1": [0, 556], "kinetic_energy_percent": {"O": 58, "La": 21, "Mg": 11, "Nb": 10}}, {"branches": 4, "range_cm-1": [599, 687], "kinetic_energy_percent": {"O": 94}}], "zero_point_energy_meV_per_atom": 57.7, "vibrational_free_energy_meV_per_atom": {"50 K": 57, "100 K": 56, "200 K": 45, "298 K": 27, "600 K": -68, "1000 K": -249}, "vibrational_entropy_J_per_K_mol_atoms": {"50 K": 1.5, "100 K": 5.5, "200 K": 14.3, "298 K": 21.7, "600 K": 37.2, "1000 K": 49.5}, "isochoric_heat_capacity_J_per_K_mol_atoms": {"50 K": 3.3, "100 K": 8.8, "200 K": 16.6, "298 K": 20.2, "600 K": 23.6, "1000 K": 24.4}, "isochoric_specific_heat_at_298_K_J_per_g_K": 0.412, "mean_on_site_force_constant_N_per_m": {"La": 169, "Mg": 170, "Nb": 396, "O": 156}, "rms_displacement_along_one_axis_at_298_K_Å": {"La": 0.076, "Mg": 0.07, "Nb": 0.061, "O": 0.085}, "rms_displacement_along_one_axis_at_0_K_Å": {"La": 0.034, "Mg": 0.048, "Nb": 0.032, "O": 0.058}, "rms_displacement_by_axis_at_298_K_Å": {"La": {"a": 0.075, "b": 0.077, "c": 0.074}, "Mg": {"a": 0.07, "b": 0.072, "c": 0.068}, "Nb": {"a": 0.059, "b": 0.064, "c": 0.059}, "O": {"a": 0.082, "b": 0.088, "c": 0.083}}}, "ground_state": {"method": "r²SCAN", "program": "dft", "energy_above_hull_meV_per_atom": 32, "magnetic_order": "ferromagnetic", "kind_of_order_is_decided_in_this_method": false}, "notes_on_the_results": {"notes": ["The optical frequencies at Γ are without the shift of the longitudinal modes, which takes none above the highest.", "The zone's boundary is listed only where a wave doubles the cell. The softest mode there has 68% of its kinetic energy on La, 17% on Nb and 13% on O, and moves the atoms mostly along a. La moves furthest.", "The forces are those of its calculated ferromagnetic order at 0 K.", "The remaining notes are on the crystal's structure and ground state.", "The magnetic order is undecided, since the lowest states are too close to rank with confidence.", "The gap depends on the order: in r²SCAN and on the same k-points, another state, with opposed spins and no net moment, has a gap that is 0.09 eV wider.", "Without a U, the gap in r²SCAN of a compound with moments on an open d shell can be several times too narrow."]}, "run_times": {"this_property": ["r²SCAN single point, 145 runs (spin-polarised): from 32 s (20 atoms, 256 k-points) to 8.5 min (40 atoms, 128 k-points) on 16 vCPUs, summing to 6.5 h.", "PBEsol+U single point, 4 runs (20 atoms, spin-polarised): from 10 s (24 k-points, light settings) to 17 s (36 k-points) on 4 vCPUs (AMD EPYC), summing to 51 s.", "PBEsol+U single point (20 atoms, 150 k-points, spin-polarised): 16 s on 16 vCPUs (AMD EPYC).", "PBEsol+U search for the lowest filling of the orbitals, 2 runs (20 atoms, 12 k-points, spin-polarised, light settings): 10 s to 3.1 min each on 4 vCPUs (AMD EPYC).", "PBEsol+U relaxation (20 atoms, 36 k-points, spin-polarised, 7 steps): 15 s on 16 vCPUs (AMD EPYC).", "PBEsol+U single point with band energies, 3 runs (20 atoms, 150 k-points, spin-polarised): from 14 s (bands at 17 k-points) to 27 s (bands at 93 k-points) on 16 vCPUs (AMD EPYC), summing to 58 s.", "PBEsol+U DFPT permittivity and Born charges with their ground state (20 atoms, 96 k-points, further k-points of its own for the field's response, spin-polarised): 74 s on 16 vCPUs (AMD EPYC).", "phonopy, phonon spectrum and thermal properties from given force constants (20 atoms): 5 s on 4 vCPUs (AMD EPYC).", "phonopy, phonon density of states from given force constants (20 atoms): 3 s on 4 vCPUs (AMD EPYC).", "phonopy, phonon dispersion from given force constants (20 atoms): 2 s on 4 vCPUs (AMD EPYC).", "Together these used 105 vCPU-hours."]}}